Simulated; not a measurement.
{"formula": "SmMo6S8", "space_group": "R-3", "property": "optical response and colour of a metal", "method": {"name": "r²SCAN", "program": "our DFT code", "known_error": "In our tests on 21 metals, its reflectance near 633 nm missed the measured one by 4 percentage points in the median, but by 19 to 28 in copper, TiN and AuAl₂, and in an earlier test by 38 in VN."}, "notes": ["The spectrum is that of independent particles, without local fields or spin–orbit coupling. The free electrons' damping isn't calculated, but taken as 0.1 eV. The transitions between bands are smeared by 0.1 eV, and their lifetimes, which would smooth peaks and dips, are left out.", "A reflectance is a flat surface's at normal incidence, and the colour is that of its mirror reflection in daylight. They and ε are means over polarisations. The film is free-standing and has that mean ε, and the sunlight is AM1.5G. The sphere is far smaller than the wavelength, and a value for a range is a mean over photon energy.", "The 4f electrons of Sm are held in the core, so every transition from or to them is missing.", "The lowest plasmon is taken as the first energy at which ε₁ rises through zero with an ε₂ under 2, or under 5 if that zero is sharp. The strongest peak of energy loss can lie far higher. Over 8 eV ε₁ often grazes zero, so the plasmon can be many eV wide, and another zero could have counted. Its energy hasn't been tested against measurement.", "The remaining notes are on the crystal's structure and ground state.", "Sm is calculated as trivalent, with its 4f electrons held in the core, so their moment and levels are left out. Its PAW file is pslibrary's, regenerated with an added f projector that was set by agreement with VASP."], "structure": {"cell": {"a": 9.147, "c": 11.426}, "sites": [["Sm", "3a", 0, 0, 0], ["Mo", "18f", 0.0168, 0.1749, 0.4033], ["S", "6c", 0, 0, 0.2412], ["S", "18f", 0.0001, 0.6232, 0.7492]], "relaxed_in": "r²SCAN", "starting_structure": "a calculated one from the Materials Project"}, "values": {"unscreened_plasma_energy_of_free_electrons_eV": 1.45, "least_unscreened_plasma_energy_over_polarisations_eV": 1.02, "polarisation_of_plasmon_and_onset": "along c", "lowest_plasmon_eV": 20.92, "interband_onset_eV": null, "reflectance_percent": {"450 nm": 40, "550 nm": 45, "633 nm": 45, "650 nm": 45}, "permittivity_at_633_nm": {"ε1": 20, "ε2": 13}, "interband_ε2": {"0.5 eV": 7.1, "0.75 eV": 3.0, "1 eV": 2.3, "1.25 eV": 1.6, "1.5 eV": 5.3, "2 eV": 14, "3 eV": 14, "5 eV": 12}, "colour_CIELAB": {"L*": 73, "a*": -1, "b*": 4, "C*": 4}, "sunlight_absorbed_by_an_opaque_piece_percent": 60, "daylight_through_a_10_nm_film_percent": 26, "width_of_hyperbolic_range_eV": 0.0, "absorption_of_a_small_sphere_in_water_um2_per_um3": {"400 to 700 nm": 7.8, "700 to 1350 nm": 1.2}, "mean_interband_ε2_from_800_to_2500_nm": 3.1}, "ground_state": {"method": "r²SCAN", "program": "our DFT code", "energy_above_hull_meV_per_atom": 0, "magnetic_order_without_4f_moments": "none"}, "notes_on_the_results": {"notes": ["The free electrons' plasma energy is 1.45 eV (1.0 across c and 2.1 along c). The plasmon is given for light polarised along c, where the crystal conducts best. That polarisation's ε₁ first rises through zero at 0.53 eV, but with an ε₂ of 5.4 that is too damped to count as a plasmon. The lowest zero that is sharp, or has little loss, is the plasmon at 20.92 eV.", "Up to 8 eV, the mean ε₂ of the transitions between bands has local peaks of 15 at 2.4 eV and 15 at 3.6 eV. For light polarised along c, the ε₂ of the transitions between bands is already over 1 at 0.3 eV, the lowest energy that is looked at, so no onset is given. A clear window, in which it stays under 1 just above the plasmon, is looked for only where the plasmon lies under 5 eV.", "At 633 nm, depending on the polarisation, it reflects 47% across c and 42% along c, a contrast of 5 points.", "Between 0.5 and 5 eV, a small sphere of it in water absorbs with its most prominent peak at 0.51 eV, where its cross-section for each volume is 5.4 μm² per μm³ and ε is −1.2 + 5.9i for the polarisation that absorbs most. By 5 eV that cross-section has risen further, to 38. The sphere's plasmon needs ε₁ near −3.5 and a small ε₂.", "From 5.19 eV to 5.74 eV, ε₁ is negative for one polarisation and positive for another, and that is the widest of several such stretches. But to count as hyperbolic it has to be larger in size than ε₂ in both, and no such range is 0.05 eV wide. Within that stretch it comes nearest at 5.32 eV, where ε is 1.2 + 11i across c and −1.2 + 12i along c.", "The remaining notes are on the crystal's structure and ground state.", "The ground state's Fermi level lies about 0.2 eV below a gap of about 1.0 eV, with 1 hole between them for every 15 atoms."]}, "run_times": {"this_property": ["Our DFT code, r²SCAN single point with independent-particle optics (15 atoms, 250 k-points, 116 empty bands): 13 min on one H100 GPU."]}}